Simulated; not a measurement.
{"formula": "Ba5Au2Sb", "space_group": "I4/mcm", "property": "band gap", "method": {"name": "HSE06, without phonons or spin–orbit coupling", "program": "dft", "known_error": "In our tests HSE06 closed several narrow gaps, of up to 0.3 eV, and an optical one of 0.75 eV. A zero can also be false where the real crystal has a lower symmetry."}, "structure": {"cell": {"a": 8.986, "c": 15.372}, "sites": [["Ba", "4c", 0, 0, 0], ["Ba", "16l", 0.1667, 0.6667, 0.141], ["Au", "8h", 0.3721, 0.8721, 0], ["Sb", "4a", 0, 0, 0.25]], "relaxed_in": "r²SCAN", "starting_structure": "a guess, made by putting other elements into another crystal's structure, and relaxing or resizing it with learned potentials"}, "values": {"band_gap_eV": 0.0, "band_gap_with_spin_orbit_eV": null}, "ground_state": {"method": "r²SCAN", "program": "dft", "energy_above_hull_meV_per_atom": 32, "band_gap_eV": 0.0, "band_gap_with_spin_orbit_eV": 0.0, "magnetic_order": "none"}, "notes_on_the_results": {"notes": ["HSE06 with spin–orbit coupling wasn't run, since so plain a metal would have no gap with it either."]}, "run_times": {"this_property": ["HSE06 single point with band energies (16 atoms, 3×3×3 k-mesh, bands at 8 k-points): 71 s on 16 vCPUs (Intel Xeon)."]}}